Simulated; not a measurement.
{"formula": "Cu2HgSiTe3Se", "space_group": "Cm", "property": "point defect", "of": {"defect": "F on Se's site"}, "method": {"name": "r²SCAN+rVV10 supercell at one k-point, searched from several starting structures in PBEsol, corrected for its size, and set against HSE06's band edges", "program": "VASP 6.6.1, with our DFT code for the band edges and the permittivity, and pydefect 0.10.1 for the correction", "known_error": "Twenty donors' levels were 0.15 eV from measured ones on average, but the seven deeper than 0.1 eV were 0.4 off and the worst 1.4; formation energies were 0.5 eV off for Schottky and Frenkel pairs, nearly all in halides, and a like calculation of neutral oxygen vacancies was 0.8 eV off."}, "notes": ["Charges from +1 to −1 were calculated, in a supercell of 48 atoms whose images lie 11.1 Å apart. There, at one mean-value k-point, away from Γ, VASP relaxed twelve defect structures with PBEsol, and then, with r²SCAN+rVV10, the best at each charge that the defect held. A relaxation stops, often at its first step in the second functional, once it is predicted to gain under 4 meV more in the first or 8 meV in the second, and that gain is counted. One that runs out of steps may have up to 50 meV left. The size correction (after Kumagai and Oba) uses a static permittivity of 12.6 to 16.6 by axis, from our DFT code's perturbation theory with r²SCAN. That functional gives this crystal a direct gap of only 0.27 eV, so the permittivity is a rough one, from a coarse k-mesh that avoids the points of high symmetry.", "F₂ is taken as no richer than at 1000 K and 1 bar, and all else is at 0 K.", "The remaining notes are on the crystal's structure and ground state.", "r²SCAN+rVV10 puts Cu's and Ag's filled d levels too high, so such a compound's gap is typically 0.6 to 1.1 eV too narrow, and can close.", "With spin–orbit coupling a gap in r²SCAN+rVV10 is usually too narrow, so it needn't be nearer the real one than the gap without."], "caution": "Some of these results are doubtful; see the notes after them.", "structure": {"cell": {"a": 8.51, "b": 8.543, "c": 7.121, "beta": 126.05}, "sites": [["Cu", "4b", 0, 0.2365, 0], ["Hg", "2a", 0.5011, 0, 0.4891], ["Si", "2a", 0.0069, 0, 0.4757], ["Te", "2a", 0.6368, 0, 0.2091], ["Te", "4b", 0.1328, 0.2275, 0.7585], ["Se", "2a", 0.0989, 0, 0.2275]], "relaxed_in": "r²SCAN+rVV10", "starting_structure": "a calculated one from the Open Quantum Materials Database"}, "values": {"host_band_gap_eV": 0.7, "stable_charges": [1, 0], "transition_levels": [{"charges": "+1/0", "above_valence_band_eV": 0.7, "below_conduction_band_eV": 0.01, "kind": "shallow donor"}], "formation_energy_with_fermi_level_at_valence_band_top_eV": {"+1": 1.31, "0": 2.01, "-1": 2.8}, "formation_energy_with_fermi_level_in_mid_gap_eV": 1.67, "growth_for_these_energies": {"favours_the_defect": "most", "chemical_potentials_from_elements_at_0_K_eV": {"F": -4.18, "Se": -0.61}, "in_equilibrium_with": ["the phases into which the crystal would decompose, in its place", "solid Cu₄Si from our own calculations", "solid Cu₇Te₄ from OQMD", "solid SiSe₂ (structure by analogy)", "solid Cu₃SiTe₄ from Alexandria", "solid SiF₄ from the Materials Project"]}}, "ground_state": {"method": "r²SCAN+rVV10", "program": "our DFT code", "energy_above_hull_meV_per_atom": 23, "magnetic_order": "none"}, "notes_on_the_results": {"notes": ["Aligned by the mean electrostatic potential, HSE06's valence-band top lies 0.43 eV below r²SCAN+rVV10's, and its conduction-band bottom 0.14 eV above r²SCAN+rVV10's, whose gap is 0.14 eV with the supercell's settings. Spin–orbit coupling is left out, and may narrow that gap by up to a few tenths of an eV. Unless it is said below, a deep level stays put while those edges move, so its depth changes by that edge's shift.", "The level (+1/0) is shallow: no deeper state of its electron was found by a search that began in PBEsol, and a hydrogen-like model with a calculated band mass of 0.16 free-electron masses binds it by under 0.01 eV. No negative state was found to be stable in the gap (though the crossing (+1/−1) lies only 0.04 eV inside the conduction band).", "At a charge of +1, it has 1 Si at 1.62 Å, where Se had 1 Si at 2.32 Å, 2 Cu at 2.41 Å and 1 Hg at 2.77 Å (of which 2 Cu are now 3.53 Å away and 1 Hg is now 3.60 Å away), and lies 0.9 Å off the site, and 2 Cu atoms have moved 0.6 to 0.7 Å away from the defect's site.", "At a charge of −1 it or the atoms near it can rearrange, but the best such structure that was found misses being stable by 0.08 eV where it comes nearest: it has 1 Si at 1.65 Å, where Se had 1 Si at 2.32 Å, 2 Cu at 2.41 Å and 1 Hg at 2.77 Å (of which 2 Cu are now 2.71 to 3.24 Å away and 1 Hg is now 3.42 Å away), and lies 1.0 Å off the site, and one Si atom has moved 1.4 Å towards the defect's site.", "These energies put the crystal 23 meV per atom above its competing phases of other formulas, which is within the functional's error, so it is taken as level with them, which narrows the chemical potentials' range or fixes them.", "With so narrow a gap in r²SCAN the bands are far from parabolic, so the band mass is rough, and so is a shallow level's depth. Only the nearest neighbours are listed, so longer bonds may be left out."]}, "run_times": {"this_property": ["Our DFT code, r²SCAN single point, 2 runs (8 atoms): 12 s (48 k-points) and 28 s (200 k-points) on 4 vCPUs (AMD EPYC).", "Our DFT code, r²SCAN single point with band energies (8 atoms, 5×5×5 k-mesh, bands at 172 k-points): 15 s on 16 vCPUs (AMD EPYC).", "Our DFT code, r²SCAN single point with band energies, 3 runs (8 atoms): from 11 s (100 k-points, bands at 4 k-points) to 20 s (5×5×5 k-mesh, bands at 5 k-points) on 4 vCPUs, summing to 51 s.", "Our DFT code, HSE06 single point with band energies, 2 runs (8 atoms, 75 k-points): 2.1 min (bands at 2 k-points) and 2.1 min (bands at 5 k-points) on 16 vCPUs (AMD EPYC).", "Our DFT code, HSE06 single point (8 atoms, 75 k-points): 81 s on 16 vCPUs (AMD EPYC).", "Our DFT code, r²SCAN DFPT permittivity and Born charges with their ground state (8 atoms, 45 k-points): 13 min on 4 vCPUs (Intel Xeon 6975P-C).", "Our DFT code, r²SCAN DFPT Γ-point phonons with their ground state (8 atoms, 45 k-points): 39 min on 4 vCPUs (AMD EPYC 9R45).", "pydefect, finite-size charge corrections, 11 runs: 2 to 4 s each on 4 vCPUs, summing to 31 s.", "Its runs, timed or not, include those on the perfect crystal, and any on an element, but not those behind its hull of competing phases."]}}